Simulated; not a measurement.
{"formula": "SrCaZn2", "space_group": "Amm2", "property": "plasma frequency and Fermi velocity", "method": {"name": "r²SCAN", "program": "The DFT code and BoltzTraP2 26.3.1", "known_error": "In our tests on 28 metals, its plasma frequencies missed the measured ones by 13% in the median and were mostly too high, most of all in the magnets Fe and FeSn, at 1.7 and 2.6 times the measured."}, "notes": ["BoltzTraP2 interpolated the bands from 763 irreducible k-points. The sums over the Fermi surface are at 300 K, without spin–orbit coupling. The plasma frequency is Drude's, unscreened. All electrons are taken to have one mean free path λ, which isn't calculated. Correlations that make electrons heavier are left out."], "structure": {"cell": {"a": 4.485, "b": 4.468, "c": 11.511}, "sites": [["Sr", "2a", 0, 0, 0], ["Ca", "2b", 0.5, 0, 0.2869], ["Zn", "2a", 0, 0, 0.7087], ["Zn", "2b", 0.5, 0, 0.596]], "relaxed_in": "r²SCAN", "starting_structure": "a calculated one from the Alexandria database"}, "values": {"plasma_frequency_eV": 4.57, "rms_fermi_velocity_1e5_m_per_s": 5.48, "resistivity_times_mean_free_path_1e-16_ohm_m2": 14.0, "lowest_plasma_frequency_eV": 3.06, "highest_plasma_frequency_eV": 5.65, "resistivity_times_mean_free_path_along_best_axis_1e-16_ohm_m2": 9.69, "resistivity_times_mean_free_path_along_worst_axis_1e-16_ohm_m2": 29.2}, "ground_state": {"method": "r²SCAN", "program": "dft", "energy_above_hull_meV_per_atom": 24, "magnetic_order": "none"}, "notes_on_the_results": {"notes": ["The plasma frequency is 5.65 eV along a, 4.62 along b and 3.06 along c, with a root mean square of 4.57. On their own k-mesh, these sums have 0.77 states per eV and atom at the Fermi level.", "The resistivity times λ is 9.69 × 10⁻¹⁶ Ω m² along a, 13.1 along b and 29.2 along c, with a harmonic mean of 14.0."]}, "run_times": {"this_property": ["r²SCAN single point with band energies, 4 runs (4 atoms, 420 k-points): from 18 s (bands at 288 k-points) to 29 s (bands at 320 k-points) on 4 vCPUs (AMD EPYC), summing to 1.7 min.", "r²SCAN single point with band energies (4 atoms, 420 k-points, bands at 763 k-points): 10 s on 16 vCPUs (AMD EPYC).", "BoltzTraP2, band interpolation and Boltzmann transport, 3 runs (4 atoms, 4 bands): from 6 s (288 irreducible k-points) to 10 s (132 irreducible k-points) on 4 vCPUs (AMD EPYC), summing to 25 s.", "Together these used 11 vCPU-minutes."]}}